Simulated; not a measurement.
{"formula": "BiSeBr", "space_group": "Pnma", "property": "Raman spectrum", "method": {"name": "harmonic modes at Γ, from force constants by displacements in r²SCAN+rVV10, and Born charges and Raman tensors by perturbation theory in r²SCAN, with Placzek's formula for a powder's areas at 532 nm and 300 K, off resonance", "program": "The DFT code, with our own scripts for the modes, their symmetries and their areas", "known_error": "In our tests on 40 insulators, half of 110 measured Raman lines were met within 1.4%, and nine in ten within 7%; the line of largest area was the one that is measured strongest in 8 of 10 crystals (whose spectra we took from memory), and no efficiency was set against a measured one."}, "notes": ["Strongest means of largest area. Widths aren't calculated, and a narrow line may stand taller.", "Only a few kinds of bond are examined in naming a mode's motion, so it may also stretch others.", "The vibrations are calculated without spin–orbit coupling, which can shift them with such heavy atoms.", "The remaining notes are on the crystal's structure and ground state.", "Without spin–orbit coupling, the gap in r²SCAN+rVV10 of a compound of Pb, Bi or Po can be far wider than the real one, as it is in PbTe and Bi₂Te₃.", "With spin–orbit coupling a gap in r²SCAN+rVV10 is usually too narrow, so it needn't be nearer the real one than the gap without."], "caution": "Some of these results are doubtful; see the notes after them.", "structure": {"cell": {"a": 8.295, "b": 4.114, "c": 10.473}, "sites": [["Bi", "4c", 0.1305, 0.25, 0.1336], ["Se", "4c", 0.3191, 0.25, 0.4513], ["Br", "4c", 0.0204, 0.25, 0.6863]], "relaxed_in": "r²SCAN+rVV10", "starting_structure": "a calculated one from the Materials Project"}, "values": {"lines_allowed_by_symmetry": 18, "strongest_line_cm-1": 188, "strongest_line_percent_of_area": 37, "strongest_line_efficiency_1e-9_per_cm_per_sr": 6100, "total_efficiency_1e-9_per_cm_per_sr": 16000, "lines": [{"frequency_cm-1": 43, "symmetry": "Ag", "area_percent_of_strongest": null, "kinetic_energy_and_motion": "Bi 73%"}, {"frequency_cm-1": 43, "symmetry": "B1g", "area_percent_of_strongest": null, "kinetic_energy_and_motion": "Bi 95%"}, {"frequency_cm-1": 46, "symmetry": "B2g", "area_percent_of_strongest": null, "kinetic_energy_and_motion": "Bi 60%, Br 22%, Se 18%"}, {"frequency_cm-1": 47, "symmetry": "B3g", "area_percent_of_strongest": null, "kinetic_energy_and_motion": "Bi 92%"}, {"frequency_cm-1": 68, "symmetry": "B2g", "area_percent_of_strongest": 16, "kinetic_energy_and_motion": "Br 92%"}, {"frequency_cm-1": 69, "symmetry": "Ag", "area_percent_of_strongest": 1, "kinetic_energy_and_motion": "Br 88%"}, {"frequency_cm-1": 81, "symmetry": "Ag", "area_percent_of_strongest": 41, "kinetic_energy_and_motion": "Bi 70%, Se 17%"}, {"frequency_cm-1": 81, "symmetry": "B1g", "area_percent_of_strongest": "<1", "kinetic_energy_and_motion": "Br 98%"}, {"frequency_cm-1": 85, "symmetry": "B3g", "area_percent_of_strongest": 4, "kinetic_energy_and_motion": "Br 98%"}, {"frequency_cm-1": 91, "symmetry": "B2g", "area_percent_of_strongest": 13, "kinetic_energy_and_motion": "Bi 76%, Se 16%"}, {"frequency_cm-1": 114, "symmetry": "Ag", "area_percent_of_strongest": 28, "kinetic_energy_and_motion": "Br 83%"}, {"frequency_cm-1": 136, "symmetry": "B2g", "area_percent_of_strongest": 11, "kinetic_energy_and_motion": "Br 74%, Bi 18%"}, {"frequency_cm-1": 148, "symmetry": "B1g", "area_percent_of_strongest": "<1", "kinetic_energy_and_motion": "Se 93%; stretches Bi–Se"}, {"frequency_cm-1": 149, "symmetry": "B3g", "area_percent_of_strongest": 15, "kinetic_energy_and_motion": "Se 92%; stretches Bi–Se"}, {"frequency_cm-1": 167, "symmetry": "Ag", "area_percent_of_strongest": 11, "kinetic_energy_and_motion": "Se 82%, Bi 16%; stretches Bi–Se"}, {"frequency_cm-1": 175, "symmetry": "B2g", "area_percent_of_strongest": 23, "kinetic_energy_and_motion": "Se 74%, Bi 24%; stretches Bi–Se"}, {"frequency_cm-1": 188, "symmetry": "Ag", "area_percent_of_strongest": 100, "kinetic_energy_and_motion": "Se 84%, Bi 15%; stretches Bi–Se"}, {"frequency_cm-1": 191, "symmetry": "B2g", "area_percent_of_strongest": 2, "kinetic_energy_and_motion": "Se 82%, Bi 17%; stretches Bi–Se"}], "optical_modes_by_where_symmetry_allows_them": {"Raman": "6Ag + 3B1g + 6B2g + 3B3g", "infrared": "5B1u + 2B2u + 5B3u", "neither Raman nor infrared": "3Au"}, "mean_electronic_permittivity": 7.97}, "ground_state": {"method": "r²SCAN+rVV10", "program": "dft", "energy_above_hull_meV_per_atom": 0, "magnetic_order": "none"}, "notes_on_the_results": {"notes": ["Its lines under 50 cm⁻¹ aren't counted among the strongest, in the shares or in the efficiencies. They lie close to the laser's own line, and their areas go nearly as the inverse square of an unsure frequency. As calculated, and in percent of the strongest line above 50 cm⁻¹, those areas are 10 at 43, under 1 at 43, 4 at 46 and 41 at 47 cm⁻¹.", "In the vibration at 188 cm⁻¹, with the largest move of an atom taken as 0.1 Å, the first-order changes of length include +0.03 to +0.12 Å for Bi–Se (2.73 to 2.84 Å long, and changing most at 2.73).", "With a least direct gap of only 1.97 eV in r²SCAN+rVV10, the Raman strengths are rough, and in our test a gap of 1.2 eV gave ZnO the wrong strongest line. They grow fast as a gap narrows, so any error in the gap shows in them, and a laser of 2.33 eV that is near the real gap, or above it, gives other strengths, by resonance.", "A separate calculation of its harmonic spectrum, by frozen waves, found no imaginary mode at its own wavevectors."]}, "run_times": {"this_property": ["r²SCAN+rVV10 finite-difference Γ-point phonons with their ground state (12 atoms, 40 k-points): 45 s on 16 vCPUs (AMD EPYC).", "r²SCAN DFPT permittivity and Born charges with their ground state (12 atoms, 40 k-points, further k-points of its own for the field's response): 27 s on 16 vCPUs (AMD EPYC).", "r²SCAN DFPT Raman tensors and χ⁽²⁾ with their ground state (12 atoms, 54 k-points, further k-points of its own for the field's response): 3.5 min on 16 vCPUs (Intel Xeon).", "Together these used 75 vCPU-minutes."]}}